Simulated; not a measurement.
{"film": "amorphous SiOₓ with x = 1.75", "guest": "V", "method": "Plane-wave PAW DFT in our DFT code, at Γ, in fixed periodic cells with one added atom of the guest. Many starts were proposed by a learned potential, and r²SCAN found every structure here, with a cutoff of 330 eV, coarse grids and a held total spin. Energies are single points at those structures, with a free spin and the program's search for lower electronic states, in r²SCAN, r²SCAN+rVV10 and PBEsol at 570 eV, and in HSE06 and DD-PBE0 at 510 eV. (The cutoffs are smooth, and the program's warnings quote their upper ends, 10% higher.) Another method may prefer another site, spin or path than r²SCAN's. DD-PBE0 is PBE0 with 1/ε∞ of exact exchange, here 0.43. A full shell with a wide gap was tested for a magnetic state only in r²SCAN. There is no spin–orbit coupling, and no thermal or zero-point term. A cell's highest filled and lowest empty Kohn–Sham levels are given where they lie at the guest, shifted for its images, which can put them outside the gap.", "cells": "The film is modelled by 5 periodic cells, with no surface, which were chosen from 12 for a low energy and a wide gap. Each was built from chosen groups, with no dangling bond, by Wooten, Winer and Weaire's bond switching on our own rough springs, at a chosen 2.2 g/cm³, so its chemistry is assumed, and a deposited film has more defects. The learned potential PET-MAD-S 1.6 then relaxed each, with or without a brief anneal, and kept whichever of 30 or more local disturbances lowered it, and r²SCAN+rVV10 relaxed it to zero stress. This record uses 2 of them.", "check_against_measurements": "We found no measured energy of solution or charge level to check these against. Ten ions' bonds in silica, two silicate glasses and As₂Se₃ were a mean of 3.7% from those in X-ray absorption, and mostly too long, which missed our mark of 3%. The measured ions have compensating charges nearby, which these lack, and six are in a glass of another composition.", "known_errors": "Cells scatter by a median 0.14 eV, and in 10 trials another seed's first search moved the stablest energy by a mean of 0.15 eV (each about 6% of a typical one), and at worst by 0.65 eV. In cells four times as large, 9 energies at charge +1 moved by a mean of 0.02 eV (about 1%), 16 at +2 by 0.10 eV (2%), and 10 at higher charges by 0.25 eV (5%), and at worst by 0.53 eV. About a tenth of charged sites have a potential that is centred away from the guest, and can be further off. VASP's r²SCAN, at the same structures, differed from 21 energies of solution by a mean of 0.04 eV (1.5%). A search twice as hard found a site over 0.1 eV lower for 16 of 81 charges, and ended that much higher for 3. Real films have rarer and deeper sites, and other defects, than a few small cells do, and their density may differ.", "film_alone": {"atoms_in_a_cell": {"Si": 40, "O": 70}, "density_g_per_cm3": 2.28, "r²SCAN_permittivity_at_Γ_as_a_median_of_three_cells": {"static": 4.16, "optical": 2.35}, "gap_at_Γ_eV": {"r²SCAN": 4.88, "r²SCAN+rVV10": 4.83, "PBEsol": 4.38, "HSE06": 5.78, "DD-PBE0": 8.06}}, "definitions": "An energy of solution is that of moving one atom from its own crystal (bcc V, relaxed in each semilocal method on a dense mesh), or from the vacuum, to the lowest site found in a cell. Any electrons go to or from the middle of that method's gap. A real contact sets another Fermi level, and each eV higher adds the charge × 1 eV, so a negative energy needn't mean that the metal dissolves. A charge is the whole cell's, and needn't be the guest's oxidation state. Its images are corrected by Kumagai and Oba's scheme. Charges from 0 to +3 were tried. A learned potential relaxed over 100 starts in a cell, in its voids and its bonds, and at each charge r²SCAN relaxed the lowest few and some others. The guest replaces no atom, so a slow reaction with the film could end lower. A charge has values only if r²SCAN leaves no loose electron, hole or spin in the film in at least half of the cells, though the film's own bonds may take up or give a pair of electrons. A level under 0 or over the gap lies in a band. Two of the film's atoms count as bonded up to 0.33 Å over their covalent radii's sum, unless both are Si, Ge, B or P and they share two or more N, O or C neighbours. A bond is listed as broken or made only if their distance also changes by over 0.5 Å, and a metal's contacts with metals, Si or Ge aren't listed.", "stablest_charge_at_mid-gap": {"r²SCAN": "0", "r²SCAN+rVV10": "0", "PBEsol": "0", "HSE06": "+1", "DD-PBE0": "+1"}, "its_mean_energy_of_solution_eV": {"from_its_crystal": {"r²SCAN": 2.45, "r²SCAN+rVV10": 2.4, "PBEsol": 3.46}, "from_the_free_atom": {"r²SCAN": -2.19, "r²SCAN+rVV10": -2.51, "PBEsol": -2.52, "HSE06": -1.89, "DD-PBE0": -2.0}}, "references'_moments_μB": {"the_free_atom": 5.0}, "mean_charge_levels_over_the_valence_edge_eV": {"r²SCAN": {"+2/+1": 1.62, "+1/0": 2.37}, "r²SCAN+rVV10": {"+2/+1": 1.61, "+1/0": 2.36}, "PBEsol": {"+2/+1": 1.28, "+1/0": 2.12}, "HSE06": {"+2/+1": 2.23, "+1/0": 2.95}, "DD-PBE0": {"+2/+1": 3.65, "+1/0": 4.28}}, "methods_agree_on": {"the_stablest_charge": false, "the_sign_from_its_crystal": true, "the_sign_from_the_free_atom": true}, "by_charge": {"0": {"mean_from_its_crystal_eV": {"r²SCAN": 2.45, "r²SCAN+rVV10": 2.4, "PBEsol": 3.46}, "mean_from_the_free_atom_eV": {"r²SCAN": -2.19, "r²SCAN+rVV10": -2.51, "PBEsol": -2.52, "HSE06": -1.83, "DD-PBE0": -1.74}, "r²SCAN_lowest_sites": {"cell 1": {"from_its_crystal_eV": 2.53, "film's_bonds_changed": {"broken": {"Si–O": 1}}, "neighbours_Å": "O 1.90, O 2.07, O 2.12, O 2.40, O 2.40", "cell's_moment_μB": 3.0, "guest's_Hirshfeld_moment_μB": 2.7, "highest_filled_level": {"over_the_film's_valence_edge_eV": 2.16, "share_on_the_guest": 0.83}, "lowest_empty_level": {"over_the_film's_valence_edge_eV": 4.5, "share_on_the_guest": 0.76}, "atoms_within_3.6_Å_of_the_guest_xyz": "O -1.24 0.63 1.29; O 2.04 0.11 0.28; O 0.55 -1.67 1.19; O -0.04 2.35 -0.48; O 1.21 -1.73 -1.14; Si 2.13 -1.70 0.35; O -2.45 1.51 -1.11; O -2.56 -1.72 -0.72; Si -1.38 0.43 2.86; Si 3.11 1.19 -0.36; Si -1.54 2.82 -0.96; Si 0.01 -2.20 2.64; Si 0.32 -2.99 -1.68; Si 1.11 3.26 0.31; O -0.70 -0.97 3.39"}, "cell 2": {"from_its_crystal_eV": 2.38, "film's_bonds_changed": {"broken": {"Si–O": 1}}, "neighbours_Å": "O 1.88, O 2.18, O 2.50, Si 2.52", "cell's_moment_μB": 3.0, "guest's_Hirshfeld_moment_μB": 2.78, "highest_filled_level": {"over_the_film's_valence_edge_eV": 2.05, "share_on_the_guest": 0.8}, "lowest_empty_level": {"over_the_film's_valence_edge_eV": 3.64, "share_on_the_guest": 0.85}, "atoms_within_3.6_Å_of_the_guest_xyz": "O -0.15 -0.19 1.86; O 0.91 -0.21 -1.97; O 0.65 -2.31 -0.70; Si -0.73 2.36 0.50; Si 1.62 -1.71 -1.87; O -2.18 1.92 1.19; Si 0.58 -0.02 3.25; Si 1.06 1.01 -3.16; O 0.30 2.34 -2.71"}}}, "+1": {"mean_from_its_crystal_eV": {"r²SCAN": 2.53, "r²SCAN+rVV10": 2.46, "PBEsol": 3.52}, "mean_from_the_free_atom_eV": {"r²SCAN": -2.12, "r²SCAN+rVV10": -2.45, "PBEsol": -2.45, "HSE06": -1.89, "DD-PBE0": -2.0}, "r²SCAN_lowest_sites": {"cell 1": {"from_its_crystal_eV": 2.53, "charge_correction_in_that_eV": 0.4, "film's_bonds_changed": "none", "neighbours_Å": "O 2.12, O 2.19, O 2.21, O 2.62", "cell's_moment_μB": 4.0, "guest's_Hirshfeld_moment_μB": 3.37, "highest_filled_level": {"over_the_film's_valence_edge_eV": 1.72, "share_on_the_guest": 0.77}, "lowest_empty_level": {"over_the_film's_valence_edge_eV": 3.23, "share_on_the_guest": 0.77}, "atoms_within_3.6_Å_of_the_guest_xyz": "O -1.36 1.53 0.55; O 2.16 -0.15 -0.30; O 0.02 -2.21 0.03; O -0.53 -1.31 -2.21; Si -0.59 2.55 1.68; Si 2.88 0.34 1.13; Si -0.22 -2.76 -1.54; O -3.00 0.41 -1.05; Si -2.55 1.90 -0.56; Si -0.07 -2.86 1.55; O -0.90 -1.87 2.53; O 2.49 -0.66 2.34; O 2.57 1.91 1.37; Si 3.15 -0.17 -1.67; Si 1.52 3.11 0.90"}, "cell 2": {"from_its_crystal_eV": 2.53, "charge_correction_in_that_eV": 0.39, "film's_bonds_changed": "none", "neighbours_Å": "O 2.18, O 2.19, O 2.24, O 2.24", "cell's_moment_μB": 4.0, "guest's_Hirshfeld_moment_μB": 3.45, "highest_filled_level": {"over_the_film's_valence_edge_eV": 1.72, "share_on_the_guest": 0.87}, "atoms_within_3.6_Å_of_the_guest_xyz": "O -1.50 1.06 -1.17; O 1.43 -1.10 -1.24; O 1.63 -0.85 1.28; O -1.63 0.71 1.36; Si 2.55 -1.31 -0.03; Si -2.46 1.48 0.14; Si 0.63 -1.22 2.60; Si -1.64 -0.61 2.40; Si 0.89 -1.88 -2.64; O -0.51 -2.58 -2.20; O -2.66 -1.63 1.66"}}}, "+2": {"mean_from_its_crystal_eV": {"r²SCAN": 3.35, "r²SCAN+rVV10": 3.26, "PBEsol": 4.43}, "mean_from_the_free_atom_eV": {"r²SCAN": -1.3, "r²SCAN+rVV10": -1.65, "PBEsol": -1.55, "HSE06": -1.23, "DD-PBE0": -1.62}, "r²SCAN_lowest_sites": {"cell 1": {"from_its_crystal_eV": 3.4, "charge_correction_in_that_eV": 1.55, "film's_bonds_changed": "none", "neighbours_Å": "O 2.12, O 2.15, O 2.21, O 2.24, O 2.40, O 2.42", "cell's_moment_μB": 3.0, "guest's_Hirshfeld_moment_μB": 2.73, "highest_filled_level": {"over_the_film's_valence_edge_eV": -1.06, "share_on_the_guest": 0.84}, "lowest_empty_level": {"over_the_film's_valence_edge_eV": 1.54, "share_on_the_guest": 0.81}, "atoms_within_3.6_Å_of_the_guest_xyz": "O 0.28 0.18 2.10; O -2.12 -0.15 -0.32; O 0.41 -0.79 -2.02; O 0.33 -2.22 0.00; O -1.27 2.02 0.32; O 2.13 0.96 0.64; Si 1.41 1.41 2.06; Si 0.57 -2.41 -1.63; Si -2.63 1.46 -0.48; Si -0.65 -3.04 1.09; Si -0.34 -0.94 3.19; Si -2.96 -1.59 -0.34; O -2.12 -2.56 0.63; O 0.58 2.77 1.92; O -0.15 -2.41 2.48; Si 0.87 0.12 -3.36; O 0.44 1.64 -3.04; Si -0.45 3.36 0.84"}, "cell 2": {"from_its_crystal_eV": 3.29, "charge_correction_in_that_eV": 1.53, "film's_bonds_changed": "none", "neighbours_Å": "O 2.12, O 2.13, O 2.15, O 2.16, O 2.21", "cell's_moment_μB": 3.0, "guest's_Hirshfeld_moment_μB": 2.71, "highest_filled_level": {"over_the_film's_valence_edge_eV": -1.07, "share_on_the_guest": 0.86}, "lowest_empty_level": {"over_the_film's_valence_edge_eV": 1.2, "share_on_the_guest": 0.82}, "atoms_within_3.6_Å_of_the_guest_xyz": "O 1.22 -0.96 1.44; O -1.07 -1.57 -0.97; O 1.24 0.41 -1.70; O 0.34 1.33 1.67; O -1.22 0.80 -1.66; Si 0.12 1.45 -2.39; Si 1.13 0.19 2.62; Si -1.98 -0.67 -2.01; O 1.09 -2.78 -0.25; Si -0.48 -3.07 -0.49; Si 2.02 -2.42 1.06; Si 0.53 3.01 1.47; Si 2.25 -0.62 -2.62"}}}}, "charges_with_no_value": {"+3": "In r²SCAN a hole lies in the film, or in a new bond between its anions, in most or all of the cells."}, "doubts": ["Some of these results are doubtful; see the notes after them."], "notes_on_the_results": {"doubts": ["No lower charge than the stablest was tried."]}, "run_times": ["the guest's starting places, by geometry alone, 2 runs: 11 to 12 s each on 4 vCPUs (AMD EPYC 9755).", "relaxations with a learned potential, and not DFT, 16 runs (111 atoms): 4 to 44 s each on one shared H100.", "relaxations at each charge, in r²SCAN at the searches' cutoff, in our DFT code, 2 runs (111 atoms): 178 to 186 s each on one H100.", "single points in r²SCAN, then r²SCAN+rVV10, then PBEsol, with the search for lower states, in our DFT code, 8 runs (110 to 111 atoms): 52 to 475 s each on 8 vCPUs (AMD EPYC, AMD EPYC 9755).", "single points in HSE06, then DD-PBE0, with the search for lower states, in our DFT code, 2 runs (110 atoms): 16 to 18 s each on one H200.", "single points in HSE06, then DD-PBE0, with the search for lower states, in our DFT code, 6 runs (111 atoms): 30 to 52 s each on one H100.", "relaxations of the film with the guest taken out, in r²SCAN at the searches' cutoff, in our DFT code, 2 runs (110 atoms): 246 to 287 s each on 4 vCPUs (AMD EPYC 9755).", "the free atom in r²SCAN, in our DFT code (1 atoms): 92 s on 8 vCPUs (AMD EPYC).", "the free atom in r²SCAN+rVV10, in our DFT code (1 atoms): 97 s on 8 vCPUs (AMD EPYC).", "the free atom in PBEsol, in our DFT code (1 atoms): 85 s on 8 vCPUs (AMD EPYC).", "the free atom in HSE06, in our DFT code (1 atoms): 114 s on 8 vCPUs (AMD EPYC).", "the free atom in DD-PBE0, in our DFT code (1 atoms): 551 s on 8 vCPUs (AMD EPYC 9755).", "the guest's own crystal, relaxed in r²SCAN, in our DFT code (1 atoms): 15 s on 8 vCPUs (AMD EPYC).", "the guest's own crystal, relaxed in r²SCAN+rVV10, in our DFT code (1 atoms): 14 s on 8 vCPUs (AMD EPYC).", "the guest's own crystal, relaxed in PBEsol, in our DFT code (1 atoms): 9 s on 8 vCPUs (AMD EPYC)."]}